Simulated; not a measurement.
{"formula": "LaVI5O16", "space_group": "P2_1/c", "property": "relaxed structure and ground state", "method": {"name": "PBE", "program": "dft", "in_general": "The crystal is relaxed with density functional theory in a plane-wave PAW code, using PBE, a GGA functional, with spin. DFT starts from a learned potential's guess (PET-MAD or PET-OMat) where that lies near the starting structure, and from the starting structure too where the guess goes far. A few collinear magnetic orders are tried wherever a moment survives, and the relaxation keeps the starting symmetry unless such an order lowers it. All this is at 0 K, for perfectly ordered crystals, without zero-point energy, spin–orbit coupling, a Hubbard U or long-range dispersion forces."}, "caution": "Some of these results are doubtful; see the notes after them.", "values": {"volume_Å3_per_atom": 16.21, "density_g_per_cm3": 4.81, "formation_energy_eV_per_atom": -0.931, "band_gap_eV": 0.96, "least_direct_gap_eV": 0.96, "magnetic_order": "ferromagnetic", "net_spin_moment_μB_per_formula_unit": 1.0, "largest_atomic_spin_moment_μB": 0.65}, "structure": {"cell": {"a": 7.653, "b": 18.397, "c": 12.819, "beta": 124.3}, "sites": [["La", "4e", 0.0069, 0.234, 0.2559], ["V", "4e", 0.4969, 0.5013, 0.7716], ["I", "4e", 0.0296, 0.5066, 0.2465], ["I", "4e", 0.1308, 0.6301, 0.5559], ["I", "4e", 0.3108, 0.3253, 0.098], ["I", "4e", 0.3495, 0.6634, 0.0679], ["I", "4e", 0.4587, 0.1236, 0.0656], ["O", "4e", -0.003, 0.0959, 0.2021], ["O", "4e", 0.0475, 0.1758, 0.4486], ["O", "4e", 0.1038, 0.0491, 0.8829], ["O", "4e", 0.1784, 0.6605, 0.8962], ["O", "4e", 0.2003, 0.6988, 0.48], ["O", "4e", 0.2145, 0.6825, 0.6974], ["O", "4e", 0.2484, 0.1931, 0.9787], ["O", "4e", 0.2585, 0.2175, 0.7067], ["O", "4e", 0.2892, 0.0759, 0.6232], ["O", "4e", 0.3106, 0.5228, 0.2972], ["O", "4e", 0.3239, 0.5636, 0.0844], ["O", "4e", 0.3121, 0.5148, 0.7966], ["O", "4e", 0.3539, 0.0875, 0.1557], ["O", "4e", 0.3491, 0.6865, 0.3129], ["O", "4e", 0.3691, 0.5728, 0.6195], ["O", "4e", 0.3919, 0.1699, 0.4103]], "relaxed_in": "PBE", "starting_structure": "a measured one from the Crystallography Open Database", "before_relaxation": {"space_group": "P2_1/c", "cell": {"a": 7.562, "b": 18.102, "c": 12.624, "beta": 124.26}, "sites": [["La", "4e", 0.0119, 0.2338, 0.2602], ["V", "4e", 0.4961, 0.5013, 0.7682], ["I", "4e", 0.0297, 0.5051, 0.2408], ["I", "4e", 0.1288, 0.6293, 0.5518], ["I", "4e", 0.3129, 0.3264, 0.1024], ["I", "4e", 0.3457, 0.6629, 0.0658], ["I", "4e", 0.4579, 0.1247, 0.0631], ["O", "4e", 0.0091, 0.0928, 0.2105], ["O", "4e", 0.0487, 0.1763, 0.4525], ["O", "4e", 0.0943, 0.0515, 0.8741], ["O", "4e", 0.1725, 0.6612, 0.8931], ["O", "4e", 0.2021, 0.6964, 0.4763], ["O", "4e", 0.2177, 0.6822, 0.6935], ["O", "4e", 0.25, 0.1943, 0.9741], ["O", "4e", 0.267, 0.2214, 0.7094], ["O", "4e", 0.2819, 0.0786, 0.6346], ["O", "4e", 0.3116, 0.5223, 0.3], ["O", "4e", 0.318, 0.5646, 0.0859], ["O", "4e", 0.3306, 0.5186, 0.8061], ["O", "4e", 0.3479, 0.0881, 0.1507], ["O", "4e", 0.3518, 0.6863, 0.3128], ["O", "4e", 0.359, 0.57, 0.6107], ["O", "4e", 0.3959, 0.1667, 0.412]]}}, "measured": ["The calculation began from the structure of COD 7026263 (Sun et al., Dalton Transactions, 2010, doi:10.1039/c0dt00305k)."], "notes_on_the_results": {"notes": ["Relaxed LaVO(IO₃)₅: space group P2_1/c, 92 atoms in the primitive cell, 16.21 Å³ per atom, 4.81 g/cm³", "Neighbours: La has 9 O at 2.50 to 2.72 Å. V has 6 O (1 at 1.64 and 5 at 1.97 to 2.15 Å) [VO₆ octahedron, uneven bonds, angles 75 to 104°]. I1 has 4 O (2 at 1.82, 1 at 1.89 and 1 at 2.38 Å) [IO₃ trigonal pyramid]. I2, I3 and I4 have 3 O at 1.82 to 1.87 Å [IO₃ trigonal pyramid]. I5 has 4 O (1 at 1.83, 2 at 1.86 and 1 at 2.48 Å) [IO₃ trigonal pyramid]. O1, O2, O4, O5, O6, O7, O8, O14 and O16 have 1 I at 1.82 to 1.86 Å and 1 La at 2.50 to 2.72 Å. O3 has 1 I at 1.82 Å. O9, O11, O13 and O15 have 1 I at 1.85 to 1.87 Å and 1 V at 1.97 to 2.08 Å (I–O–V 119 to 132°). O10 has 2 I at 1.89 and 2.48 Å and 1 V at 2.15 Å. O12 has 1 V at 1.64 Å and 1 I at 2.38 Å (V–O–I 153°).", "DFT ends in this structure both from the starting structure and from a learned potential's guess.", "Formation energy: −0.931 eV per atom, from double hcp La (space group P6_3/mmc), bcc V (space group Im-3m), solid I₂ (space group Cmce) and O₂ molecules.", "Magnetism: undecided, since a doubled cell would be over our limit of 160 atoms, and so no order that alternates from cell to cell was tried. The results here are for the lowest order that was found without doubling the cell, which is ferromagnetic, with a net moment of 1.00 μB per formula unit (μ₀M = 0.031 T). There too, the lowest states are too close to rank with confidence. The moments within atomic spheres, whose radii are about 0.4 of each atom's shortest bond and so grow with it, are V 0.65, O12 −0.07 μB.", "This is the lowest state found from six collinear starts. On the structure relaxed from parallel spins, rougher runs with fewer k-points give the states these energies in meV per V, by the share of V–V pairs that are opposed: none at 5.83 Å and all at 9.22 Å, 0.0; parallel, 0; half at 5.83 Å and half at 9.22 Å, +0.1; all at 5.83 Å and all at 9.22 Å, +0.2. With the full k-points, and relaxed only where that promised a gain, the best other state lies within 0.1 meV per V of it. The list leaves out further states, from +0.2 up.", "Band gap (PBE): 0.96 eV, direct, at the zone-boundary point k = (0.5, 0, 0). Both edges belong to the majority spin. The valence bands are as high at a point near k = (0.31, 0, −0.46), to within 0.01 eV. Here k is in the reciprocal axes of the conventional cell."]}, "run_times": {"this_calculation": ["The learned potential PET-OMat, first guess at the structure, which DFT may not use (92 atoms): 17 s on 4 vCPUs (Intel Xeon).", "PBE single point, 13 runs (92 atoms): from 25 s (12 k-points, light settings) to 4.3 min (32 k-points, spin-polarised) on 16 vCPUs (Intel Xeon), summing to 23 min.", "PBE relaxation, 3 runs (92 atoms, spin-polarised): from 35 s (6 k-points, 2 steps) to 5.2 min (18 k-points, 10 steps) on 16 vCPUs (Intel Xeon), summing to 7.8 min.", "PBE single point with band energies, 2 runs (92 atoms, 24 k-points, spin-polarised): 3.3 min (bands at 48 k-points) and 3.5 min (bands at 45 k-points) on 16 vCPUs (Intel Xeon).", "Together these used 10 vCPU-hours."]}}